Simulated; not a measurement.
{"formula": "Rb3CuS2", "space_group": "R-3c", "property": "electric field gradients and quadrupole couplings", "method": {"name": "r²SCAN+rVV10", "program": "dft", "known_error": "In our tests on 74 crystals, 83 quadrupole couplings of various elements lay typically 10% from the measured ones, and within 25% four times in five, though small ones can be far off."}, "notes": ["The gradients are for atoms at rest. Vzz is the tensor's principal value of largest size. A coupling is the size of eQVzz/h, for the isotope's tabulated quadrupole moment Q (Stone, IAEA, INDC(NDS)-0833, 2021).", "The remaining notes are on the crystal's structure and ground state.", "r²SCAN+rVV10 puts Cu's and Ag's filled d levels too high, so such a compound's gap is typically 0.6 to 1.1 eV too narrow, and can close."], "caution": "Some of these results are doubtful; see the notes after them.", "values": {"sites": {"Rb": {"Vzz_1e21_V_per_m2": -3.4, "asymmetry": 0.87, "isotope": "87Rb", "quadrupole_coupling_size_MHz": 11.0, "highest_NQR_line_MHz": 6.15}, "Cu": {"Vzz_1e21_V_per_m2": -11.2, "asymmetry": 0.0, "Vzz_axis": "along c (towards a neighbouring S)", "isotope": "63Cu", "quadrupole_coupling_size_MHz": 59.5, "highest_NQR_line_MHz": 29.7}, "S": {"Vzz_1e21_V_per_m2": 4.19, "asymmetry": 0.0, "isotope": "33S", "quadrupole_coupling_size_MHz": 7.03, "highest_NQR_line_MHz": 3.51}}}, "structure": {"cell": {"a": 8.961, "c": 17.361}, "sites": [["Rb", "18e", 0.2798, 0, 0.25], ["Cu", "6b", 0, 0, 0], ["S", "12c", 0, 0, 0.1221]], "relaxed_in": "r²SCAN+rVV10", "starting_structure": "a calculated one, made by putting other elements into a structure from the Materials Project or the Crystallography Open Database and relaxing it with the learned potential PET-OMat"}, "ground_state": {"method": "r²SCAN+rVV10", "program": "dft", "energy_above_hull_meV_per_atom": 0, "magnetic_order": "none"}, "notes_on_the_results": {"notes": ["By Löwdin's projections, Cu's d orbitals hold 9.77 electrons, and dxy + dx²−y² − (dxz + dyz)/2 − dz² is +0.20, with z along the axis of Vzz. These counts move charge from anions to cations, so they compare only between sites with like neighbours, and to about 0.03 electron. A positive imbalance makes Vzz more positive, but uneven p orbitals, which aren't counted, often outweigh it.", "Where the asymmetry is near 1, Vzz's sign and axis say little.", "The remaining notes are on the crystal's structure and ground state.", "Learned potentials relaxed some other structures of this formula and put them higher, and DFT didn't calculate them, so one may still be lower."]}, "run_times": {"this_property": ["r²SCAN+rVV10 single point with electric field gradients (12 atoms, 5×5×5 k-mesh): 25 s on 4 vCPUs (Intel Xeon).", "r²SCAN+rVV10 single point (12 atoms, 5×5×5 k-mesh): 35 s on 4 vCPUs (Intel Xeon).", "Together these used 4.0 vCPU-minutes."]}}